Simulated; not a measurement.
{"series": "Capture at the levels of Ag_Si in 3C-SiC", "what_changes": "the charge", "about": "These values are gathered from the members' own records, and the series may have further members that aren't given here. A pair of members is compared in the methods that have both. The methods disagree on it if two put it in opposite orders, each by more than any stated margin, and it's otherwise too close to tell if one is within that margin. Signs are counted likewise. A percentage is null where the mean size is within the margin. Agreement between methods doesn't show that they're right.", "quantities": [{"quantity": "the level above the valence band, in eV", "methods_and_checks": ["DFT, in supercells of 120 to 224 sites, with the screened hybrid HSE06, r²SCAN with 1/ε∞ of exact exchange (DD-r²SCAN), the middle-range hybrid HISS and plain r²SCAN. Each has its own band edges and its own curves, along the line between the two charges' minima. A small v is a vacancy. HSE06's levels passed their lab check, missing 55 measured ones, mostly in Si, Ge and GaN, by 0.13 eV on average (10% of the gap), while HISS's and r²SCAN's failed it. HSE06's differences within a host missed by 0.14 eV, nearly their own mean size, its only three in oxides were about 0.4 eV too shallow, and no gate oxide or silicon nitride was checked."], "members": [{"member": "(+1/0)", "HSE06": 0.39, "DD-r²SCAN": 0.5, "HISS": 0.51, "r²SCAN": 0.19}, {"member": "(0/-1)", "note": "Its own record has further notes.", "HSE06": 1.59, "DD-r²SCAN": 1.78, "HISS": 1.91, "r²SCAN": 1.28}, {"member": "(-1/-2)", "note": "Its own record has further notes. It's outside the gap in r²SCAN.", "HSE06": 2.06, "DD-r²SCAN": 2.24, "HISS": 2.36, "r²SCAN": 1.74}], "agreement": {"margin": 0.03, "all methods": {"on_each_member's_sign": {"agree": 3, "disagree": 0}, "on_each_pair's_order": {"agree": 3, "disagree": 0}}, "DD-r²SCAN against HSE06": {"on_each_member's_sign": {"agree": 3, "disagree": 0}, "on_each_pair's_order": {"agree": 3, "disagree": 0}, "mean_difference": 0.16, "mean_absolute_difference_as_percent_of_the_mean_size": 11.9, "mean_absolute_difference_in_changes_between_members_as_percent_of_their_mean_size": 4.8}, "HISS against HSE06": {"on_each_member's_sign": {"agree": 3, "disagree": 0}, "on_each_pair's_order": {"agree": 3, "disagree": 0}, "mean_difference": 0.247, "mean_absolute_difference_as_percent_of_the_mean_size": 18.3, "mean_absolute_difference_in_changes_between_members_as_percent_of_their_mean_size": 12.0}, "r²SCAN against HSE06": {"on_each_member's_sign": {"agree": 3, "disagree": 0}, "on_each_pair's_order": {"agree": 3, "disagree": 0}, "mean_difference": -0.277, "mean_absolute_difference_as_percent_of_the_mean_size": 20.5, "mean_absolute_difference_in_changes_between_members_as_percent_of_their_mean_size": 7.2}}}, {"quantity": "the mean of the two charges' relaxation energies, in eV", "methods_and_checks": ["DFT, in supercells of 120 to 224 sites, with the screened hybrid HSE06, r²SCAN with 1/ε∞ of exact exchange (DD-r²SCAN), the middle-range hybrid HISS and plain r²SCAN. Each has its own band edges and its own curves, along the line between the two charges' minima. A small v is a vacancy. These missed their lab check: 20 in HSE06, mostly in GaN, were too large by 0.17 eV on average (53% of their mean), as an offset and not a factor, though changes within a host were good to 28%."], "members": [{"member": "(+1/0)", "HSE06": 0.2, "DD-r²SCAN": 0.2, "HISS": 0.23, "r²SCAN": 0.16}, {"member": "(0/-1)", "note": "Its own record has further notes.", "HSE06": 0.25, "r²SCAN": 0.23}, {"member": "(-1/-2)", "note": "Its own record has further notes. r²SCAN's rests on an extended curve.", "DD-r²SCAN": 0.27, "HISS": 0.3, "r²SCAN": 0.22}]}, {"quantity": "the classical barrier to capturing an electron, in eV, where the level is in the gap and the curves give one under 2.5", "methods_and_checks": ["DFT, in supercells of 120 to 224 sites, with the screened hybrid HSE06, r²SCAN with 1/ε∞ of exact exchange (DD-r²SCAN), the middle-range hybrid HISS and plain r²SCAN. Each has its own band edges and its own curves, along the line between the two charges' minima. A small v is a vacancy. These missed their lab check: half of 16 in HSE06 were 0.12 to 2.3 eV where the measured activation energy is under 0.09, so a high one doesn't show that the real capture is slow."], "members": [{"member": "(+1/0)", "note": "HSE06's is over 2.5."}, {"member": "(0/-1)", "note": "Its own record has further notes. HSE06's, DD-r²SCAN's, HISS's and r²SCAN's rest on an extended curve.", "r²SCAN": 0.05}, {"member": "(-1/-2)", "note": "Its own record has further notes. DD-r²SCAN's and HISS's rest on an extended curve.", "HSE06": 0.01, "DD-r²SCAN": 0.01, "HISS": 0.01}]}, {"quantity": "the classical barrier to capturing a hole, in eV, where the level is in the gap and the curves give one under 2.5", "methods_and_checks": ["DFT, in supercells of 120 to 224 sites, with the screened hybrid HSE06, r²SCAN with 1/ε∞ of exact exchange (DD-r²SCAN), the middle-range hybrid HISS and plain r²SCAN. Each has its own band edges and its own curves, along the line between the two charges' minima. A small v is a vacancy. These missed their lab check: half of 16 in HSE06 were 0.12 to 2.3 eV where the measured activation energy is under 0.09, so a high one doesn't show that the real capture is slow."], "members": [{"member": "(+1/0)", "note": "r²SCAN's rests on an extended curve.", "HSE06": 0.05, "r²SCAN": 0.0}, {"member": "(0/-1)", "note": "Its own record has further notes. r²SCAN's rests on an extended curve."}, {"member": "(-1/-2)", "note": "Its own record has further notes. HSE06's is over 2.5."}]}]}